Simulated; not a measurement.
{"formula": "NiRh4Pt5", "space_group": "Pmmm", "property": "altermagnetism and spin splitting", "method": {"name": "r²SCAN", "program": "dft", "known_error": "Its classing of a given order agreed with a second analysis for all 137 antiferromagnets in our tests, so it is as sure as the calculated order and structure."}, "notes": ["The values leave out spin–orbit coupling.", "The remaining notes are on the crystal's structure and ground state.", "The magnetic orders were compared without spin–orbit coupling, which is strong on Rh, and can change which is lowest.", "r²SCAN can give a metal moments that are too large, or that the real one lacks, and can choose the wrong order."], "caution": "The crystal's structure or ground state is in some doubt; see the notes after the results.", "structure": {"cell": {"a": 2.729, "b": 3.842, "c": 13.63}, "sites": [["Ni", "1a", 0, 0, 0], ["Rh", "2q", 0, 0, 0.1961], ["Rh", "2q", 0, 0, 0.3994], ["Pt", "1h", 0.5, 0.5, 0.5], ["Pt", "2t", 0.5, 0.5, 0.0959], ["Pt", "2t", 0.5, 0.5, 0.2968]], "relaxed_in": "r²SCAN", "starting_structure": "a calculated one from the Alexandria database"}, "values": {"is_altermagnet": false, "largest_spin_moment_within_a_sphere_μB": 1.01}, "ground_state": {"method": "r²SCAN", "program": "dft", "energy_above_hull_meV_per_atom": 21, "magnetic_order": "antiferromagnetic", "kind_of_order_is_decided_in_this_method": false}, "notes_on_the_results": {"notes": ["In the calculated order, spins are parallel out to 8.19 Å, and opposed in all of the Rh1–Rh1 pairs at 8.28 Å and in none at 8.55 Å. An element's sites are numbered as they come in the structure. The real crystal's pattern can be another.", "It isn't an altermagnet, since a translation takes one spin's atoms to the other's, which makes the two spins' bands the same at every k-point. None of the orders that were searched is one.", "The remaining notes are on the crystal's structure and ground state.", "The magnetic order is undecided, since the lowest states are too close to rank with confidence."]}}